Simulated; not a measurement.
{"formula": "CaNiIn4", "space_group": "Cmcm", "property": "orbital make-up of the electronic states", "method": {"name": "r²SCAN, with Löwdin's projections of the states", "program": "our DFT code", "known_error": "In our tests on 61 crystals, our DFT code and VASP agreed within 0.05 eV on a centre and 1 point on a share nine times in ten, but another choice of orbitals often changes a share by 10 to 60% of itself, and typically moves a centre by 0.1 eV, or by 0.3 for an early metal's d and 0.7 for a metal's p."}, "notes": ["Our DFT code projects the states on free atoms' orbitals, made orthogonal by Löwdin's method, and our own script averages over energy, so counts and shares are approximate.", "A shell's centre is the mean energy of the middle 80% of its filled states, over all its element's atoms, and its marks are the means around their 10% and 90% points. Its count includes its share of the bonds, so a formally empty shell has one too.", "Energies are from the Fermi level, and states are counted down to −12 eV, or −17 for In 5s and In 5p. A shell may have gaps between its marks, so its centre is a mean and needn't be a level. Weight in a distant band can pull a mark far out, and the centre too.", "Densities of states are of both spins, and are converged to about 5%, except beside narrow peaks and in dips. Those at the Fermi level are averaged over about 0.1 eV, so beside a steep edge they take in its tail.", "The rest of the states lies in shells that aren't named, such as most elements' outer s, or in no orbital, as between the atoms. Most metals' empty p shells aren't projected on, so their neighbours' counts and shares take in part of that weight.", "The empty d shell of Ca is projected on for the shares, and not for the counts.", "The d shell of Ca is wide enough to take in part of the neighbours' states, so its weight at the Fermi level can be too high.", "These states are calculated without spin–orbit coupling, which would split In 5p."], "structure": {"cell": {"a": 4.402, "b": 16.668, "c": 7.317}, "sites": [["Ca", "4c", 0, 0.3755, 0.25], ["Ni", "4c", 0, 0.7264, 0.25], ["In", "4a", 0, 0, 0], ["In", "4c", 0, 0.5728, 0.25], ["In", "8f", 0, 0.188, 0.0484]], "relaxed_in": "r²SCAN", "starting_structure": "a measured one from the Crystallography Open Database"}, "values": {"filled_shells": {"Ni 3d": {"electrons_per_atom": 9.0, "centre_eV": -1.72, "lower_mark_eV": -2.7, "upper_mark_eV": -0.9}, "In 5s": {"electrons_per_atom": 1.2, "centre_eV": -5.52, "lower_mark_eV": -8.7, "upper_mark_eV": -1.8}, "In 5p": {"electrons_per_atom": 2.2, "centre_eV": -3.07, "lower_mark_eV": -7.3, "upper_mark_eV": -0.6}}, "states_at_the_fermi_level_per_eV_per_atom": 0.33, "mean_states_per_eV_per_atom_in_ranges_from_the_fermi_level": {"−1.5 to 0 eV": 0.67, "−0.3 to 0 eV": 0.39, "0 to 0.3 eV": 0.31, "0 to 1.5 eV": 0.34}, "shares_at_the_fermi_level_percent": {"In 5p": 51, "Ni 3d": 19, "Ca 3d": 13, "In 5s": 12, "the rest": 5}, "states_at_the_fermi_level_per_eV_per_atom_of_its_element": {"Ca 3d": 0.27, "Ni 3d": 0.37, "In 5s": 0.063, "In 5p": 0.26}}, "ground_state": {"method": "r²SCAN", "program": "our DFT code", "energy_above_hull_meV_per_atom": 14, "magnetic_order": "none"}, "notes_on_the_results": {"notes": ["Within 1.5 eV of the Fermi level the density of states, per eV and atom and averaged over about 0.1 eV, is highest (1.69) at the lower end of that range. Within 1.5 eV of the Fermi level it is lowest (0.28) at +0.35 eV."]}, "run_times": {"this_property": ["Our DFT code, r²SCAN single point with density of states, 2 runs (12 atoms, 320 k-points, 2,304-point k-mesh for the density of states): 56 to 58 s each on 16 vCPUs (AMD EPYC).", "Of these, the runs added for the analysis of the shells (methods run: r²SCAN) used 15 vCPU-minutes.", "Of these, the runs added for the analysis of the Fermi level (methods run: r²SCAN) used 15 vCPU-minutes.", "A calculation may also rest on runs that weren't added for it."]}}